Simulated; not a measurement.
{"formula": "NaMnO2", "space_group": "Pmmn", "property": "band gap", "method": {"name": "HSE06, without phonons or spin–orbit coupling", "program": "dft", "known_error": "In our tests on 44 magnetic insulators of 3d metals, HSE06 missed the measured gap, mostly an edge of absorption, by 0.7 eV on average, and was usually too wide."}, "notes": ["Whether the gap is direct is judged in the zone of the magnetic cell, which is twice as large as the crystal's primitive cell and folds its bands.", "Excitations within a partly filled d shell can absorb light far below this gap.", "The remaining notes are on the crystal's structure and ground state.", "r²SCAN+U can choose the wrong magnetic order, or give one to a crystal that really has none."], "structure": {"origin_choice": 2, "cell": {"a": 2.865, "b": 4.772, "c": 6.306}, "sites": [["Na", "2a", 0.25, 0.25, 0.122], ["Mn", "2a", 0.25, 0.25, 0.6238], ["O", "2b", 0.25, 0.75, 0.1727], ["O", "2b", 0.25, 0.75, 0.5839]], "relaxed_in": "r²SCAN+U (U = 1.7 eV on Mn)", "starting_structure": "a measured one from the Crystallography Open Database"}, "values": {"band_gap_eV": 3.42, "gap_type": "indirect", "least_direct_gap_eV": 3.5, "sizes_of_the_largest_moments_within_atomic_spheres_μB": {"Mn": 3.31}}, "measured": ["Measured on NaMnO2 (C2/m): ordered moment 2.92 μB (for Mn, neutron powder diffraction)."], "ground_state": {"method": "r²SCAN+U", "program": "dft", "energy_above_hull_meV_per_atom": 0, "band_gap_eV": 2.02, "magnetic_order": "antiferromagnetic"}, "run_times": {"this_property": ["HSE06 single point with band energies (16 atoms, 45 k-points, bands at 8 k-points, spin-polarised): 60 s on 16 vCPUs (AMD EPYC)."]}}